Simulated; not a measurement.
{"formula": "AgCdTeBr", "space_group": "R3m", "property": "refractive index and optical absorption", "method": {"name": "r²SCAN+rVV10 by independent particles, moved to HSE06's gap, without excitons, local fields, phonons or spin–orbit coupling", "program": "dft", "known_error": "In our tests on 54 crystals with direct gaps over 1.2 eV, it missed the refractive index measured below the gap by 3% on average, while Abbe numbers were about a quarter too high, and absorption near the edge was often only half the measured."}, "notes": ["If p, d or f levels of Te form a band edge, spin–orbit coupling mixes them, which can shrink the spread between polarisations.", "The onsets share the error of HSE06's gap. In our tests on 80 compounds of Cu or Ag, HSE06 missed the measured gap by 0.35 eV on average, and was usually too narrow.", "The remaining notes are on the crystal's structure and ground state.", "r²SCAN+rVV10 puts Cu's and Ag's filled d levels too high, so such a compound's gap is typically 0.6 to 1.1 eV too narrow, and can close.", "With spin–orbit coupling a gap in r²SCAN+rVV10 is usually too narrow, so it needn't be nearer the real one than the gap without."], "caution": "Some of these results are doubtful; see the notes after them.", "structure": {"cell": {"a": 4.548, "c": 21.746}, "sites": [["Ag", "3a", 0, 0, 0], ["Cd", "3a", 0, 0, 0.4977], ["Te", "3a", 0, 0, 0.1247], ["Br", "3a", 0, 0, 0.6235]], "relaxed_in": "r²SCAN+rVV10", "starting_structure": "a calculated one from the Alexandria database"}, "values": {"refractive_index_at_long_wavelengths": 2.33, "electronic_permittivity": 5.45, "refractive_index_at_589_nm": 2.58, "refractive_index_at_589_nm_by_polarisation": {"across c": 2.58, "along c": 2.57}, "birefringence_at_long_wavelengths": 0.097, "birefringence_at_589_nm": 0.012, "abbe_number": null, "onset_of_direct_absorption_at_1_per_μm_eV": 1.76, "onset_above_band_gap_eV": 0.04, "onset_of_direct_absorption_at_10_per_μm_eV": 3.04, "direct_absorption_at_589_nm_per_μm": 3.1, "efficiency_of_an_ideal_solar_cell_0.5_μm_thick_by_direct_absorption_percent": 26.1}, "ground_state": {"method": "r²SCAN+rVV10", "program": "dft", "energy_above_hull_meV_per_atom": 112, "magnetic_order": "none"}, "notes_on_the_results": {"notes": ["Every transition is moved up by 0.55 eV, which makes the least direct gap 1.72 eV, as in HSE06. That is also its band gap.", "The transition across r²SCAN+rVV10's least direct gap, at Γ, is allowed: its Kane energy 2|p|²/m is 4.29 eV, as a mean over polarisations (6.4 across c and 0.00 along c). That is summed over the 2 transitions within about 0.03 eV of the lowest.", "Some polarisation reaches 1 per μm at 1.74 eV, and at 2.09 eV all of them do, a spread of 0.35 eV. By axis, it is first reached at 1.74 eV across c and 2.09 eV along c.", "Up to 9 eV, the mean ε₂, smoothed by 0.1 eV, has peaks of 7.0 at 4.9 eV, 7.6 at 6.2 eV and 6.5 at 7.6 eV.", "Light of 589 nm lies above the direct gap, so the index there is the real part of a complex one, which we haven't tested and which can change fast with the wavelength. The mean index rises by 0.0317 from 656 to 486 nm, for an Abbe number of 49.7, which doesn't count, since the crystal absorbs at or near those wavelengths.", "Sunlight (AM1.5G) offers 22.0 mA/cm² above the band gap of 1.72 eV, of which a film 500 nm thick on a mirror, with no reflection at its front, absorbs 20.0. With only the radiative loss of a perfect absorber with that gap, a film's efficiency would be 26.1%.", "Spin–orbit coupling, which is left out, narrows the least direct gap by 0.29 eV, and may move the onsets by as much. The absorption at 589 nm could then be much stronger."]}, "run_times": {"this_property": ["HSE06 single point with band energies (4 atoms, 108 k-points, bands at 1 k-point): 20 s on 16 vCPUs (AMD EPYC).", "r²SCAN+rVV10 single point with independent-particle optics (4 atoms, 196 k-points, 55 bands, k·p interpolation between the k-points): 38 s on 4 vCPUs (Intel Xeon).", "r²SCAN+rVV10 single point with independent-particle optics (4 atoms, 196 k-points, 1 k-point for the optics, 8 empty bands): 27 s on 4 vCPUs (Intel Xeon).", "Together these used 9.7 vCPU-minutes."]}}